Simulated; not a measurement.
{"film": "amorphous Ga–Zn oxide (Ga:Zn = 1:5)", "defect": "an added O₂ molecule", "series": "O₂ molecules in amorphous Ga–Zn oxide (Ga:Zn = 1:5), from site to site", "method": "Plane-wave PAW DFT in our DFT code, at the one k-point (¼, ¼, ¼) and at the film's own fixed lattice. r²SCAN found the structures, with the middle of a smooth cutoff at 330 eV in the searches and then at 540 eV. HSE06, DD-PBE0 and HISS are single points at those structures, at 510 eV. DD-PBE0 has 1/ε∞ = 0.288 of exact exchange, by the film's calculated ε∞, and HISS is a double range-separated hybrid. An even number of electrons was relaxed without spin, and then tested for a lower magnetic state in r²SCAN, but not in the hybrids. \"HSE06, relaxed\" is no single point, but has each structure converged again in HSE06. At each charge DFT relaxed starting structures about the site. Where a first round of those gave a form of the wanted sort, with an even number of electrons, a learned potential proposed more. The lowest form of that sort was taken, which needn't be the lowest in the cell. Where hops were searched, it then settled, step by step, into any lower minimum that it reaches with its charge kept, either over less than 0.2 eV or, if that minimum is no hop away, by a way no higher than its lowest hop. The film wasn't annealed about it. The two added O stay bonded: as a molecule at 0, a superoxide at −1 and a peroxide at −2. Unlike other even forms, the molecule was relaxed with spin, as a triplet, and has to keep at least 1.4 of its spin of 2 on its own atoms. Two separate added O may lie lower, and so may the charge −4, as two oxide ions. The first starts lay within about 3.5 Å of the chosen O, and were followed wherever they relaxed to. No dispersion correction was added, which would lower a molecule's energy in the film. Its turning and rattling are treated as harmonic vibrations, which is crude in a wide void. A formation energy has the Fermi level at the same method's conduction edge, counts O from ½O₂ at rest, and has Kumagai and Oba's correction for a charge's images. A level (q/q′) is the Fermi level at which those charges' lowest forms tie. Unless they say otherwise, levels are counted from the same method's conduction edge in the perfect cell, with its atoms at rest, so a positive one is in the band. The valence edge is that cell's highest filled level, and a level under it means that the holes would rather be in the band. Two charges' forms may lie at different places, and what is calculated from both then includes the energy of that move. The edges are from a 2×2×2 mesh through Γ. Electrons that spread over more than a quarter of the atoms are the band's, and give no value. Atoms' charges and spins, lengths and harmonic wavenumbers are r²SCAN's, the last with all but the defect's own atoms held. A free energy adds the ideal gases, those atoms' modes and an O₂'s spin states, less the chosen O's three modes for each O of the film that those atoms include or replace, and no other change in the film's vibrations or edges. To see whether the glass itself had relaxed, each of r²SCAN's forms was undone and relaxed, which can miss a gain. A form one hop away wasn't, and may include one. It's the end of a hop that was recorded, and others may end lower. In, Ga and Zn count as bonded to O, F or N within 2.65, 2.35 and 2.5 Å, and to Cl within 0.35 more. Two anions are bonded within 2.1 Å, or 2.3 with Cl. A metal's count of O leaves out an added O₂. Its bond to O is broken or made if it passes that length by 0.15 Å on both sides. Coordinates are in Å from the middle of the defect's anions, or from the O that has most of a lone hole, as are a form's distances to the chosen site and to other forms. The film's change leaves out any atom that is added or taken out, with its bonds.", "film's_making": "The film is modelled by 7 cubic, periodic and stoichiometric cells of 150 atoms, with no surface and no hydrogen of their own. A learned potential cooled each from a melt, at 30 K/ps from 1,900 to 700 K, at no pressure. Most compositions were cooled more slowly, but those like this one then tend to crystallise. 1 more of this film's cells was dropped for beginning to crystallise. r²SCAN relaxed the cells to zero pressure, though a cube keeps a shear stress of about 1 GPa, and aged them: it put a vacancy (neutral, and +2) or a proton at each O, or a hydride beside each metal atom, relaxed, undid that and relaxed again, and kept any form that was over 0.04 eV lower with no O–O or metal–metal bond. A wider search can still find lower ones. A sputtered or ALD film isn't made so, and its structure may differ.", "known_errors": "At 30 sites of ten such defects in three compositions, r²SCAN's search was repeated with up to twice the starts and other random shakes. Of their 55 forms, 51 kept their energy within 0.05 eV. The other four differed by 0.3 to 0.5 eV (20 to 35% of r²SCAN's mean gap), two each way, so a search can miss a lower form. In cells four times as large, relaxed again in r²SCAN at the lower cutoff and with no new search, 55 formation energies moved by 0.13 eV, and 39 levels by 0.12 (root mean squares; both about 9% of that gap). Those of charged added O, of two holes and of two trapped electrons moved by up to 0.5. At the same structures, 16 r²SCAN levels differed in VASP by 0.04 eV, and 47 formation energies by 0.08 (root mean squares; 3 and 6% of that gap). From each method's conduction edge, 27 two-electron levels of added O, and of N, F or Cl in an O's place, lay on average 0.60 eV higher in r²SCAN than in the RPA with G₀W₀'s edge, and 0.42 higher in HSE06 (20 and 14% of G₀W₀'s gap). DD-PBE0's and HISS's differed from the RPA's by 2 and 4% of it (root mean squares).", "lab_check": "No energy or level of this defect in an amorphous film was compared with a measurement, so those and their trends with composition are unchecked. We found no sound measured energy of a peroxide of In, Ga or Zn. In crystals, the enthalpies of making Li₂O₂, SrO₂ and BaO₂ from their metals' oxides and O₂ were compared with measured ones, at 298 K and with r²SCAN's harmonic modes. HSE06's were too high by 0.29 eV for each added O (a root mean square; 49% of their size), which misses our bar of 0.2 eV, DD-PBE0's by 49%, HISS's by 41% and r²SCAN's by 27%. HSE06's changes between metals were off by 17% of the measured changes, within our bar of 50%. HSE06's gap of amorphous InGaZnO₄ is 21% under measured ones, and DD-PBE0's and HISS's are 8 to 9% over.", "cell": {"atoms": "Ga12 Zn60 O78", "side_Å": 12.46, "film's_density_g/cm³": 5.27}, "site": "cell 4, site 113, an O that was chosen beside its cell's widest void", "cell's_gap_eV": {"r²SCAN": 1.33, "HSE06": 2.53, "DD-PBE0": 3.6, "HISS": 3.41, "HSE06, relaxed": 2.57}, "calculated_static_permittivity_in_the_correction": 11.1, "charges": [{"charge": "0", "starting_structures": "28, of which 3 shared their charge with a band, or had another spin on the molecule", "it_is": "a triplet O₂ molecule", "bonds": ["O–O at 1.217 Å"], "its_anions": [{"atom": "O", "its_metals_(and_how_many_O_each_has)": "none", "Bader_charge_e": -0.05, "spin": 0.92}, {"atom": "O", "its_metals_(and_how_many_O_each_has)": "Zn at 2.38 Å (4 O)", "Bader_charge_e": -0.09, "spin": 0.88}], "from_the_chosen_site_Å": 2.77, "film's_change": {"furthest_move": "Zn by 0.21 Å"}, "atoms_within_3.5_Å_xyz": "O 0.30 0.30 -0.43; O -0.30 -0.30 0.43; Zn -2.59 0.34 0.35; Zn 2.81 -0.08 0.13; O -1.88 2.10 -0.25; O 2.20 -1.75 -0.38; Zn 1.26 -1.73 -2.05; O 2.42 0.22 2.05; O -2.85 -0.83 -1.14; O -0.33 -1.07 -3.01; O 0.20 2.46 2.06; Ga -0.51 3.15 0.52; O -0.39 -3.21 -0.84; O 2.89 1.58 -0.80; Zn -2.10 -0.02 -2.70; O 0.59 -2.55 2.22; O -2.62 -0.19 2.21; Ga 1.52 -1.11 2.94", "its_own_atoms'_wavenumbers_cm⁻¹": [1489, 211, 187, 123, 102, 88], "formation_energy_eV": {"r²SCAN": 0.1, "HSE06": 0.58, "DD-PBE0": 0.57, "HISS": 0.54, "HSE06, relaxed": 0.57}, "to_add_for_a_free_energy_eV": {"against": "0.2 bar of O₂", "100 °C": 0.61, "250 °C": 0.83}}, {"charge": "−1", "starting_structures": "14", "it_is": "a superoxide ion", "bonds": ["O–O at 1.333 Å"], "its_anions": [{"atom": "O", "its_metals_(and_how_many_O_each_has)": "Zn at 2.05 Å (4 O)", "Bader_charge_e": -0.39, "spin": 0.48}, {"atom": "O", "its_metals_(and_how_many_O_each_has)": "Zn at 2.02 Å (3 O)", "Bader_charge_e": -0.4, "spin": 0.46}], "from_the_chosen_site_Å": 2.59, "film's_change": {"furthest_move": "O by 0.57 Å", "move_over_0.5_Å": "1 O and 2 Zn", "bonds_broken": "2 Zn–O", "bonds_made": "1 Ga–O and 1 Zn–O"}, "atoms_within_3.5_Å_xyz": "O -0.36 -0.30 0.48; O 0.36 0.30 -0.48; Zn 2.22 -0.21 0.11; Zn -2.32 0.23 0.27; O -1.77 2.13 -0.36; O 1.99 -2.08 -0.31; O 0.34 2.38 1.99; Ga -0.34 3.08 0.45; Zn 1.29 -1.93 -2.13; O -2.79 -0.95 -1.24; O 2.54 0.07 2.02; O -0.23 -1.26 -3.14; O -2.57 -0.33 2.19; Zn -1.98 -0.18 -2.78; O 0.69 -2.61 2.22", "its_own_atoms'_wavenumbers_cm⁻¹": [1174, 415, 351, 151, 144, 120], "highest_filled_Kohn–Sham_level,_where_it's_over_the_valence_edge_and_lies_at_the_defect,_from_the_conduction_edge_eV": {"r²SCAN": -0.72, "HSE06": -2.06, "DD-PBE0": -3.17, "HISS": -3.08, "HSE06, relaxed": -1.95}, "formation_energy_eV": {"r²SCAN": -0.78, "HSE06": -0.66, "DD-PBE0": -1.13, "HISS": -1.14, "HSE06, relaxed": -0.67}, "of_which_the_images'_correction_in_r²SCAN_eV": 0.13, "to_add_for_a_free_energy_eV": {"against": "0.2 bar of O₂", "100 °C": 0.68}}, {"charge": "−2", "starting_structures": "40", "it_is": "a peroxide ion", "bonds": ["O–O at 1.503 Å"], "its_anions": [{"atom": "O", "its_metals_(and_how_many_O_each_has)": "Zn at 1.97 Å (3 O), Zn at 2.08 Å (4 O)", "Bader_charge_e": -0.74}, {"atom": "O", "its_metals_(and_how_many_O_each_has)": "Zn at 2.00 Å (4 O), Zn at 2.11 Å (3 O)", "Bader_charge_e": -0.7}], "from_the_chosen_site_Å": 2.72, "film's_change": {"furthest_move": "Zn by 1.03 Å", "move_over_0.5_Å": "6 Zn and 4 O", "bonds_broken": "4 Zn–O", "bonds_made": "1 Ga–O and 3 Zn–O"}, "atoms_within_3.5_Å_xyz": "O 0.42 0.32 -0.53; O -0.42 -0.32 0.53; Zn 2.10 0.01 0.44; Zn -2.22 0.57 0.61; Zn -1.57 -1.94 -0.17; Zn -0.02 2.11 -1.50; Zn 1.30 -1.71 -1.82; O 2.12 -1.90 -0.04; O -1.62 2.39 0.03; O -2.77 -0.66 -0.97; O -0.22 -1.13 -2.94; Zn -1.92 0.03 -2.55; O -0.21 -3.22 -0.54; O 0.79 -2.31 2.46; O 2.57 0.32 2.32", "its_own_atoms'_wavenumbers_cm⁻¹": [838, 473, 392, 317, 251, 205], "highest_filled_Kohn–Sham_level,_where_it's_over_the_valence_edge_and_lies_at_the_defect,_from_the_conduction_edge_eV": {"r²SCAN": -0.63, "HSE06": -1.86, "DD-PBE0": -2.95, "HISS": -2.81, "HSE06, relaxed": -1.76}, "formation_energy_eV": {"r²SCAN": -1.23, "HSE06": -1.36, "DD-PBE0": -2.28, "HISS": -2.24, "HSE06, relaxed": -1.4}, "of_which_the_images'_correction_in_r²SCAN_eV": 0.47, "to_add_for_a_free_energy_eV": {"against": "0.2 bar of O₂"}}], "between_the_charges'_forms_in_r²SCAN_Å": {"0 and −1": 0.2, "0 and −2": 0.3, "−1 and −2": 0.4}, "levels_from_the_conduction_edge_eV": {"(0/−2)": {"r²SCAN": -0.66, "HSE06": -0.97, "DD-PBE0": -1.42, "HISS": -1.39, "HSE06, relaxed": -0.99}, "(0/−1)": {"r²SCAN": -0.87, "HSE06": -1.25, "DD-PBE0": -1.7, "HISS": -1.68, "HSE06, relaxed": -1.24}, "(−1/−2)": {"r²SCAN": -0.46, "HSE06": -0.7, "DD-PBE0": -1.14, "HISS": -1.1, "HSE06, relaxed": -0.73}}, "correlation_energy_U,_the_second_electron's_level_less_the_first's_eV": {"r²SCAN": 0.42, "HSE06": 0.55, "DD-PBE0": 0.56, "HISS": 0.57, "HSE06, relaxed": 0.51}, "stablest_of_these_charges_at_the_conduction_edge,_before_any_hop": {"r²SCAN": "−2", "HSE06": "−2", "DD-PBE0": "−2", "HISS": "−2", "HSE06, relaxed": "−2"}, "those_methods_agree_on_it": true, "notes": ["At charge −2, the film doesn't go back once the defect is undone, but in r²SCAN stays 0.37 eV over where it began."], "note_on_the_runs": "A run of rough relaxations has up to four, with the time of all and the steps of the longest.", "run_times": ["rough r²SCAN relaxations of a search, in our DFT code, 7 runs (152 atoms): 398 to 1,099 s each on 8 vCPUs (AMD EPYC, Intel Xeon).", "rough r²SCAN relaxations of a search, in our DFT code, 28 runs (150 to 152 atoms): 71 to 2,239 s each on 4 vCPUs (AMD EPYC, Intel Xeon).", "relaxations with a learned potential, and not DFT, 2 runs (152 atoms): 4 to 5 s each on one shared H100.", "r²SCAN relaxation and single point, in our DFT code (152 atoms): 679 s on 16 vCPUs (AMD EPYC).", "single points in HSE06, DD-PBE0, HISS, with the search for lower states, in our DFT code, 3 runs (152 atoms): 38 to 142 s each on one H100.", "HSE06 relaxation and single point, in our DFT code, 3 runs (152 atoms): 30 to 65 s each on one H100.", "r²SCAN force constants by finite differences, in our DFT code, 4 runs (150 to 152 atoms): 213 to 3,682 s each on 8 vCPUs (AMD EPYC, Intel Xeon).", "r²SCAN relaxation and single point, in our DFT code, 4 runs (150 to 152 atoms): 203 to 433 s each on 8 vCPUs (AMD EPYC, Intel Xeon).", "the molecule O₂ in each method, in our DFT code (2 atoms): 270 s on 8 vCPUs (AMD EPYC).", "rough r²SCAN relaxations of a search, in our DFT code (150 atoms): 7 s on one H200.", "r²SCAN relaxation and single point, in our DFT code (150 atoms): 11 s on one H200.", "single points in HSE06, DD-PBE0, HISS, with the search for lower states, in our DFT code (150 atoms): 37 s on one H200.", "HSE06 relaxation and single point, in our DFT code (150 atoms): 18 s on one H200.", "single points in r²SCAN, HSE06, DD-PBE0, HISS, with the search for lower states, in our DFT code (150 atoms): 104 s on one H200.", "single points in HSE06, with the search for lower states, in our DFT code (150 atoms): 29 s on one H200."]}